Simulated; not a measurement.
{"formula": "YScCr2B8", "space_group": "Pmc2_1", "property": "plasma frequency and Fermi velocity", "method": {"name": "r²SCAN", "program": "The DFT code and BoltzTraP2 26.3.1", "known_error": "In our tests on 28 metals, its plasma frequencies missed the measured ones by 13% in the median and were mostly too high, most of all in the magnets Fe and FeSn, at 1.7 and 2.6 times the measured."}, "notes": ["BoltzTraP2 interpolated the bands from 670 irreducible k-points. The sums over the Fermi surface are at 300 K, without spin–orbit coupling. The plasma frequency is Drude's, unscreened. All electrons are taken to have one mean free path λ, which isn't calculated. Correlations that make electrons heavier are left out.", "These are the figures of the magnetic order that is given, and can change much with that order.", "The remaining notes are on the crystal's structure and ground state.", "r²SCAN puts the magnetic metals Cr, Fe and Co too low in energy beside many of their compounds, so one that has been made can seem unstable, most of all where that element is among its competing phases.", "r²SCAN can give a metal moments that are too large, or that the real one lacks, and can choose the wrong order."], "caution": "Some of these results are doubtful; see the notes after them.", "values": {"plasma_frequency_eV": 0.74, "rms_fermi_velocity_1e5_m_per_s": 2.3, "resistivity_times_mean_free_path_1e-16_ohm_m2": 216, "lowest_plasma_frequency_eV": 0.63, "highest_plasma_frequency_eV": 0.79, "resistivity_times_mean_free_path_along_best_axis_1e-16_ohm_m2": 182, "resistivity_times_mean_free_path_along_worst_axis_1e-16_ohm_m2": 286}, "structure": {"cell": {"a": 3.388, "b": 11.346, "c": 5.879}, "sites": [["Y", "2a", 0, 0.1001, 0], ["Sc", "2a", 0, 0.4019, 0.2496], ["Cr", "2a", 0, 0.1708, 0.4971], ["Cr", "2a", 0, 0.3369, 0.7522], ["B", "2b", 0.5, 0.0602, 0.649], ["B", "2b", 0.5, 0.0669, 0.342], ["B", "2b", 0.5, 0.2064, 0.7371], ["B", "2b", 0.5, 0.2223, 0.2607], ["B", "2b", 0.5, 0.2858, 0.9897], ["B", "2b", 0.5, 0.3015, 0.5089], ["B", "2b", 0.5, 0.4372, 0.9125], ["B", "2b", 0.5, 0.4455, 0.603]], "relaxed_in": "r²SCAN", "starting_structure": "a calculated one from the Open Quantum Materials Database"}, "ground_state": {"method": "r²SCAN", "program": "dft", "energy_above_hull_meV_per_atom": 8, "magnetic_order": "antiferromagnetic"}, "notes_on_the_results": {"notes": ["The plasma frequency is 0.79 eV along b, 0.77 along a and 0.63 along c, with a root mean square of 0.74. On their own k-mesh, these sums have 0.037 states per eV and atom at the Fermi level.", "The resistivity times λ is 182 × 10⁻¹⁶ Ω m² along b, 204 along a and 286 along c, with a harmonic mean of 216.", "In this method it has few carriers, whose number rests on a slight overlap of the bands, so these figures are only rough."]}, "run_times": {"this_property": ["r²SCAN single point with band energies, 5 runs (24 atoms, 360 k-points, spin-polarised): from 51 s (bands at 95 k-points) to 1.9 min (bands at 320 k-points) on 16 vCPUs (AMD EPYC), summing to 6.6 min.", "BoltzTraP2, band interpolation and Boltzmann transport, 3 runs (24 atoms, 8 bands): from 4 s (95 irreducible k-points) to 6 s (670 irreducible k-points) on 4 vCPUs (AMD EPYC), summing to 15 s.", "Together these used 1.8 vCPU-hours."]}}